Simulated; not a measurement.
{"formula": "C2H7O8P2Yb", "space_group": "P-1", "property": "magnetic ground state among collinear orders", "method": {"name": "r²SCAN+rVV10", "program": "dft", "known_error": "On compounds of Ce, Yb and the actinides in our tests, it told rightly whether a magnet has a net moment or is an antiferromagnet in 29 of 41, and gave moments to 30 of 43 that have no magnetic order."}, "notes": ["The moments are spins alone, and a site's is that within a sphere whose radius is about 0.4 of its atom's shortest bond.", "The values with spin–orbit coupling rest on a further run, with no atom moved and the spins started along c. All the others leave it out.", "r²SCAN binds trivalent Yb too weakly, by about 0.6 eV for each Yb atom beyond its usual error, and divalent YbCl₂ by 0.4, in our tests against measurement. It also puts Yb's filled 4f levels too high, which narrows the gap of a compound of divalent Yb or closes it.", "Beside the open 4f shell of trivalent Ce, Eu or Yb, the gap in r²SCAN+rVV10 usually opens at the 4f levels, and was 4 to 8 times too narrow in our tests on five oxides."], "caution": "Some of these results are doubtful; see the notes after them.", "structure": {"cell": {"a": 5.451, "b": 6.914, "c": 11.367, "alpha": 72.32, "beta": 82.56, "gamma": 77.57}, "sites": [["Yb", "2i", 0.134, 0.2493, 0.0954], ["H", "2i", -0.0541, 0.7541, 0.5501], ["H", "2i", 0.0883, 0.6842, 0.3657], ["H", "2i", 0.1699, 0.0267, 0.5341], ["H", "2i", 0.4552, 0.8402, 0.3092], ["H", "2i", 0.2801, 0.2914, 0.7615], ["H", "2i", 0.4229, 0.2115, 0.4774], ["H", "2i", 0.3771, 0.4019, 0.6052], ["C", "2i", 0.3831, 0.5764, 0.2652], ["C", "2i", 0.5566, 0.6882, 0.3043], ["P", "2i", 0.2887, 0.7207, 0.108], ["P", "2i", 0.4634, 0.6917, 0.7177], ["O", "2i", 0.1618, 0.5541, 0.3472], ["O", "2i", 0.1377, 0.9271, 0.1202], ["O", "2i", 0.1213, 0.1724, 0.5297], ["O", "2i", 0.1175, 0.6027, 0.0674], ["O", "2i", 0.209, 0.7104, 0.7851], ["O", "2i", 0.3491, 0.1986, 0.2543], ["O", "2i", 0.474, 0.2612, 0.9766], ["O", "2i", 0.4153, 0.7802, 0.5741]], "relaxed_in": "r²SCAN+rVV10", "starting_structure": "a measured one from the Crystallography Open Database"}, "values": {"magnetic_order": "ferromagnetic", "kind_of_order_is_decided_in_this_method": false, "net_moment_μB_per_formula_unit": 1.0, "magnetisation_T": 0.059, "site_moments_μB": {"Yb": 0.95}, "with_spin_orbit": {"sizes_of_spin_moments_μB": {"Yb": 0.87}, "net_spin_moment_μB_per_formula_unit": 0.92}, "without_it_on_the_same_k_points": {"sizes_of_spin_moments_μB": {"Yb": 0.95}, "net_spin_moment_μB_per_formula_unit": 1.0}, "list_of_orders": [{"order": "spins opposed in all of the Yb–Yb pairs at 3.60 Å, all at 5.12 Å, all at 5.37 Å and none at 8.83 Å", "energy_meV_per_magnetic_atom": -0.2}, {"order": "spins opposed in all of the Yb–Yb pairs at 3.60 Å, all at 5.12 Å, none at 5.37 Å and none at 8.83 Å", "energy_meV_per_magnetic_atom": -0.1}, {"order": "spins opposed in all of the Yb–Yb pairs at 3.60 Å, all at 5.12 Å, none at 5.37 Å and all at 8.83 Å", "energy_meV_per_magnetic_atom": -0.1}, {"order": "spins opposed in all of the Yb–Yb pairs at 3.60 Å, none at 5.12 Å, none at 5.37 Å and all at 8.83 Å", "energy_meV_per_magnetic_atom": -0.1}, {"order": "parallel spins", "energy_meV_per_magnetic_atom": 0}]}, "ground_state": {"method": "r²SCAN+rVV10", "program": "dft", "energy_above_hull_meV_per_atom": 128}, "notes_on_the_results": {"notes": ["By their coarse meshes of k-points, the list's energies can be several meV off.", "The lowest orders that were compared lie within 1 meV per magnetic atom of each other, so in this method the crystal would order only below about 10 K, if at all, unless other pairs of spins couple more strongly.", "The crystal's relaxation moved far from the starting structure.", "The magnetic order is undecided, since the lowest states are too close to rank with confidence. One of them has opposed spins and no net moment, and the values are for another.", "No state is clearly lower than this one, of those found from 22 collinear starts. The list's distances and energies, per Yb, are from rougher runs with fewer k-points, on the structure relaxed from parallel spins. With the full k-points, and relaxed only where that promised a gain, the best other state lies 0.2 meV per Yb lower. That is so slight that parallel spins are shown by convention. The gap depends on the order: in r²SCAN+rVV10 and on the same k-points, another state, with opposed spins and no net moment, has a gap that is 0.06 eV wider. The list leaves out further states, from 0.0 up."]}}